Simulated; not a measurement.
{"formula": "Ag2CO3", "space_group": "C2/c", "property": "band gap", "method": {"name": "HSE06, without phonons or spin–orbit coupling, but for the values that name the coupling", "program": "dft", "known_error": "In our tests on 80 compounds of Cu or Ag, HSE06 missed the measured gap by 0.35 eV on average, and was usually too narrow."}, "notes": ["Coordinates of k are in the reciprocal axes of the conventional cell."], "structure": {"cell": {"a": 9.43, "b": 5.965, "c": 6.411, "beta": 120.91}, "sites": [["Ag", "8f", 0.1484, 0.0533, 0.237], ["C", "4e", 0, 0.5338, 0.25], ["O", "4e", 0, 0.7482, 0.25], ["O", "8f", 0.1321, 0.4251, 0.3003]], "relaxed_in": "r²SCAN", "starting_structure": "a calculated one from the Open Quantum Materials Database"}, "values": {"band_gap_eV": 1.91, "gap_type": "indirect", "valence_top_at": "zone-boundary point k = (1, 0, 0)", "conduction_bottom_at": "Γ", "least_direct_gap_eV": 2.57, "least_direct_gap_at": "Γ", "band_gap_with_spin_orbit_eV": 1.9}, "measured": ["Measured on Ag2CO3 (monoclinic, P21/m): band gap 2.5 eV.", "Measured on Ag2CO3 (monoclinic, P21/m): band gap 2.36 eV (powder, UV-vis diffuse reflectance)."], "ground_state": {"method": "r²SCAN", "program": "dft", "energy_above_hull_meV_per_atom": 51, "band_gap_eV": 0.69, "magnetic_order": "none"}, "notes_on_the_results": {"notes": ["The gap with spin–orbit coupling is HSE06's, less the 0.01 eV that the coupling takes from the gap in r²SCAN on this structure.", "The remaining notes are on the crystal's structure and ground state.", "The crystal lies 51 meV per atom above another structure of this formula, a measured one (COD 1007035) in space group P2_1/m."]}, "run_times": {"this_property": ["HSE06 single point with band energies (12 atoms, 100 k-points, bands at 4 k-points): 14 s on 16 vCPUs (AMD EPYC).", "r²SCAN+SOC single point with band energies (12 atoms, 100 k-points, with a search for the band edges over many further k-points): 10 s on 16 vCPUs (AMD EPYC).", "Together these used 6.4 vCPU-minutes.", "Of these, the runs added for a study of the band edges with spin–orbit coupling (methods run: r²SCAN+SOC) used 2.7 vCPU-minutes.", "A calculation may also rest on runs that weren't added for it."]}}